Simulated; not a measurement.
{"formula": "Ti4Mn3Ru", "space_group": "Pmmm", "property": "magnetic ground state among collinear orders", "method": {"name": "r²SCAN", "program": "dft", "known_error": "On metals of V to Ni other than oxides and halides in our tests, it told rightly whether a magnet has a net moment or is an antiferromagnet in 82 of 96, made strong magnets' net moments 14% too large on average, and gave moments to 13 of 22 that have no magnetic order. Its competing phases and elements may have used any of our builds. Put on one zero, their energies agreed within 0.13 meV per atom in nine of ten, but about one magnetic run in fifty ended in another state."}, "notes": ["The moments are spins alone, and a site's is that within a sphere whose radius is about 0.4 of its atom's shortest bond.", "A label such as Ti1 counts that element's sites, in the structure's order.", "Moments that are too large can reverse the polarisation's sign, as they do in iron.", "In our tests r²SCAN made most magnetic metals' net moments too large, a few by over half. A weak moment can be several times too large, and even a large one may not be real."], "caution": "Some of these results are doubtful; see the notes after them.", "values": {"magnetic_order": "ferrimagnetic", "kind_of_order_is_decided_in_this_method": true, "net_moment_μB_per_formula_unit": 2.61, "magnetisation_T": 0.27, "site_moments_μB": {"Ti1": -0.84, "Ti2": -0.49, "Ti3": -0.69, "Mn1": 2.38, "Mn2": 1.89, "Ru": 0.19}, "spin_polarisation_at_fermi_level_percent": -69, "list_of_orders": [{"order": "the ground state's order (spins opposed in all of the Mn2–Ti1 pairs at 2.59 Å, all of the Mn1–Ti1 pairs at 2.62 Å, none of the Mn1–Mn1 pairs at 3.04 Å, none of the Mn2–Mn2 pairs at 3.04 Å and none at 4.40 Å)", "energy_meV_per_magnetic_atom": 0}, {"order": "spins opposed in all of the Mn2–Ti1 pairs at 2.59 Å, all of the Mn1–Ti1 pairs at 2.62 Å, none of the Mn1–Mn1 pairs at 3.04 Å, none of the Mn2–Mn2 pairs at 3.04 Å and all at 4.40 Å", "energy_meV_per_magnetic_atom": 4.2}, {"order": "spins opposed in all of the Mn2–Ti1 pairs at 2.59 Å, half of the Mn1–Ti1 pairs at 2.62 Å, none of the Mn1–Mn1 pairs at 3.04 Å, none of the Mn2–Mn2 pairs at 3.04 Å and all at 4.40 Å (0.3 μB on Ti and 1.0 to 2.6 μB on Mn)", "energy_meV_per_magnetic_atom": 121}]}, "structure": {"cell": {"a": 3.04, "b": 4.278, "c": 8.601}, "sites": [["Ti", "1a", 0, 0, 0], ["Ti", "1c", 0, 0, 0.5], ["Ti", "2r", 0, 0.5, 0.2498], ["Mn", "1f", 0.5, 0.5, 0], ["Mn", "2s", 0.5, 0, 0.2437], ["Ru", "1h", 0.5, 0.5, 0.5]], "relaxed_in": "r²SCAN", "starting_structure": "a calculated one from the Alexandria database"}, "ground_state": {"method": "r²SCAN", "program": "dft", "energy_above_hull_meV_per_atom": 1}, "notes_on_the_results": {"notes": ["By their coarse meshes of k-points, the list's energies can be several meV off.", "The polarisation is averaged over about 0.1 eV, and is negative since it favours the minority spin.", "This is the lowest state found from 29 collinear starts. The list's distances and energies, per Mn, are from rougher runs with fewer k-points, on the structure relaxed from parallel spins. Some spins of a parallel start turned over by themselves, so there is no relaxed parallel state to compare with. The list leaves out further states, from +121 up."]}}